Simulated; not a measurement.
{"formula": "LaTaN3", "space_group": "Cm", "property": "phonon spectrum", "method": {"name": "harmonic phonons by finite displacements in r²SCAN", "program": "The DFT code for the forces and phonopy 4.13 for the dynamical matrices, with our own scripts for the force constants, their interpolation and the sums", "known_error": "In our tests of r²SCAN on insulators without moments, the highest optical frequency at Γ, without any longitudinal shift, was typically 1.3% from the measured one (91 crystals) and the entropy at 298 K 1.2% (62), with nine in ten within about 6 and 4%, but one soft polar mode was 30% too low. Those tests had phonopy's usual interpolation, and not this one, which hasn't been tested against measurement. It's least sure for the softest sound waves, which it can make too stiff or too soft, and so for the displacements, above all in layers, chains or molecules."}, "notes": ["The force constants are from frozen waves at 6 distinct wavevectors, on a superlattice that is at least 8 Å across.", "The LO–TO splitting is from Born charges and ε∞ found by perturbation theory with r²SCAN.", "The optical frequencies at Γ are without the shift of the longitudinal modes.", "On a superlattice under 10 Å across the displacements may be off by 5% or more, since it has few of the long waves on which they rest.", "The sums over the modes are given whether or not the crystal survives to each temperature, and leave out anharmonicity and thermal expansion.", "An instability between the calculated wavevectors could be missed, as could a weak one to a uniform strain.", "The Debye temperature is that of a Debye spectrum with the same mean frequency, and can lie far from the usual one, which rests on the sound waves.", "Wavevectors q are in the reciprocal axes of the conventional cell.", "The values leave out spin–orbit coupling.", "The remaining notes are on the crystal's structure and ground state.", "The gap in r²SCAN is typically 20 to 30% too narrow, by our tests."], "structure": {"cell": {"a": 12.033, "b": 4.097, "c": 6.015, "beta": 113.26}, "sites": [["La", "2a", 0, 0, 0], ["La", "2a", 0.216, 0, 0.6355], ["Ta", "2a", 0.4575, 0, 0.4362], ["Ta", "2a", 0.749, 0, 0.1481], ["N", "2a", 0.2565, 0, 0.2246], ["N", "2a", 0.4321, 0, 0.7579], ["N", "2a", 0.5611, 0, 0.8002], ["N", "2a", 0.5904, 0, 0.3187], ["N", "2a", 0.7835, 0, 0.8726], ["N", "2a", 0.9282, 0, 0.3757]], "relaxed_in": "r²SCAN", "starting_structure": "a calculated one from the Alexandria database"}, "values": {"has_imaginary_modes": false, "highest_frequency_cm-1": 875, "optical_frequencies_at_gamma_cm-1": [91, 112, 115, 122, 130, 141, 164, 180, 195, 293, 297, 339, 349, 371, 371, 409, 411, 470, 501, 504, 531, 563, 603, 623, 669, 802, 858], "highest_longitudinal_frequency_at_gamma_cm-1": 869, "frequencies_at_zone_boundary_cm-1": {"q = (1, 0, 0)": [50, 78, 86, 99, 111, 112, 127, 139, 149, 164, 169, 174, 324, 329, 340, 363, 363, 409, 420, 452, 462, 485, 510, 551, 594, 616, 631, 674, 803, 870], "q = (0, 0, 1/2)": [66, 73, 86, 96, 102, 128, 128, 136, 140, 146, 178, 197, 286, 312, 339, 354, 361, 372, 409, 458, 463, 504, 519, 560, 594, 622, 627, 676, 828, 858], "q = (1/2, 1/2, 1/2)": [70, 78, 92, 109, 123, 130, 137, 153, 183, 207, 219, 229, 273, 304, 328, 336, 356, 399, 447, 473, 493, 510, 529, 537, 566, 617, 692, 793, 839, 861], "q = (1, 0, 1/2)": [80, 80, 94, 99, 102, 115, 126, 139, 151, 161, 176, 181, 310, 318, 347, 354, 357, 406, 417, 451, 455, 488, 511, 536, 578, 625, 630, 661, 828, 875], "q = (1/2, 1/2, 0)": [88, 95, 101, 114, 123, 128, 132, 159, 180, 197, 211, 231, 240, 300, 331, 355, 389, 412, 440, 480, 489, 504, 521, 552, 568, 599, 692, 798, 834, 861]}, "dispersion_cm-1": {"(ζ, 0, 0)": {"ζ = 0": [0, 0, 0, 91, 112, 117, 124, 130, 141, 165, 181, 206, 297, 338, 346, 366, 371, 401, 411, 470, 491, 501, 514, 541, 597, 607, 623, 686, 806, 863], "ζ = 1/2*": [32, 54, 77, 89, 103, 114, 124, 137, 146, 161, 177, 194, 311, 328, 344, 367, 368, 410, 411, 468, 468, 492, 512, 549, 594, 612, 627, 679, 804, 867], "ζ = 1": [50, 78, 86, 99, 111, 112, 127, 139, 149, 164, 169, 174, 324, 329, 340, 363, 363, 409, 420, 452, 462, 485, 510, 551, 594, 616, 631, 674, 803, 870]}, "(0, ζ, 0)": {"ζ = 0": [0, 0, 0, 91, 115, 115, 122, 132, 141, 164, 180, 195, 293, 339, 349, 370, 371, 399, 409, 437, 473, 504, 531, 563, 603, 622, 669, 698, 802, 858], "ζ = 1/2*": [83, 87, 110, 117, 123, 123, 140, 163, 174, 188, 222, 228, 247, 283, 347, 371, 375, 409, 441, 479, 486, 495, 524, 553, 571, 601, 693, 798, 834, 861], "ζ = 1": [50, 78, 86, 99, 111, 112, 127, 139, 149, 164, 169, 174, 324, 329, 340, 363, 363, 409, 420, 452, 462, 485, 510, 551, 594, 616, 631, 674, 803, 870]}, "(0, 0, ζ)": {"ζ = 0": [0, 0, 0, 93, 112, 122, 126, 130, 141, 169, 182, 204, 297, 297, 339, 363, 371, 374, 411, 470, 471, 501, 513, 558, 600, 619, 623, 679, 826, 858], "ζ = 1/4*": [36, 52, 70, 91, 110, 116, 128, 134, 141, 168, 176, 201, 299, 304, 330, 360, 366, 374, 410, 465, 466, 503, 515, 559, 598, 622, 623, 677, 827, 858], "ζ = 1/2": [66, 73, 86, 96, 102, 128, 128, 136, 140, 146, 178, 197, 286, 312, 339, 354, 361, 372, 409, 458, 463, 504, 519, 560, 594, 622, 627, 676, 828, 858]}}, "density_of_states": {"bin_width_cm-1": 50, "percent_of_modes": [1, 10, 15, 11, 4, 3, 8, 7, 6, 8, 7, 5, 4, 3, 1, 1, 3, 3]}, "mean_frequency_cm-1": 363, "mean_frequency_by_element_cm-1": {"La": 136, "Ta": 166, "N": 504}, "debye_temperature_of_the_mean_frequency_K": 696, "widest_gap_cm-1": 18, "branch_groups": [{"branches": 12, "range_cm-1": [0, 231], "kinetic_energy_percent": {"La": 48, "Ta": 46}}, {"branches": 17, "range_cm-1": [240, 839], "kinetic_energy_percent": {"N": 96}}, {"branches": 1, "range_cm-1": [857, 875], "kinetic_energy_percent": {"N": 99}}], "zero_point_energy_meV_per_atom": 67.5, "vibrational_free_energy_meV_per_atom": {"50 K": 67, "100 K": 65, "200 K": 55, "298 K": 37, "600 K": -53, "1000 K": -228}, "vibrational_entropy_J_per_K_mol_atoms": {"50 K": 1.7, "100 K": 5.9, "200 K": 14.0, "298 K": 20.8, "600 K": 35.6, "1000 K": 47.7}, "isochoric_heat_capacity_J_per_K_mol_atoms": {"50 K": 3.8, "100 K": 8.5, "200 K": 15.1, "298 K": 18.8, "600 K": 23.0, "1000 K": 24.2}, "isochoric_specific_heat_at_298_K_J_per_g_K": 0.26, "mean_on_site_force_constant_N_per_m": {"La": 185, "Ta": 418, "N": 237}, "rms_displacement_along_one_axis_at_298_K_Å": {"La": 0.069, "Ta": 0.058, "N": 0.073}, "rms_displacement_along_one_axis_at_0_K_Å": {"La": 0.033, "Ta": 0.027, "N": 0.054}, "rms_displacement_by_axis_at_298_K_Å": {"La": {"a": 0.066, "b": 0.066, "c": 0.077}, "Ta": {"a": 0.06, "b": 0.052, "c": 0.063}, "N": {"a": 0.073, "b": 0.07, "c": 0.079}}}, "ground_state": {"method": "r²SCAN", "program": "dft", "energy_above_hull_meV_per_atom": 62, "magnetic_order": "none"}, "notes_on_the_results": {"notes": ["For the interpolation, each force constant, apart from the dipoles' part, which is summed by Ewald's method, is shared among its pair's periodic images, with weights that fall as the seventh power of their distance, and the shares are then adjusted to meet Born and Huang's conditions of rotational invariance and zero stress. That leaves the modes at the superlattice's own wavevectors as they were calculated.", "The zone's boundary is listed only where a wave doubles the cell. The softest mode there has 56% of its kinetic energy on Ta and 34% on La, and moves the atoms mostly along c.", "The dispersion's lines are in the reciprocal axes of the conventional cell, and run from Γ up to the wave that doubles the primitive cell. A point with * is interpolated, which is least sure for the lowest branches, and can make a real mode imaginary, or an imaginary one real. At ζ = 0 the longitudinal modes have their shift for that direction. On a superlattice under 10 Å across, a low mode with * can be off by half or more, as one was in our test of HfVGe."]}, "run_times": {"this_property": ["r²SCAN single point, 43 runs (10 atoms, 192 k-points): 15 to 35 s each on 4 vCPUs, summing to 14 min.", "r²SCAN single point, 125 runs (20 atoms, 96 k-points): 10 to 36 s each on 16 vCPUs, summing to 45 min.", "r²SCAN DFPT permittivity and Born charges with their ground state (10 atoms, 120 k-points, further k-points of its own for the field's response): 27 s on 16 vCPUs (Intel Xeon).", "phonopy, phonon spectrum and thermal properties from given force constants (10 atoms): 4 s on 4 vCPUs (AMD EPYC).", "phonopy, phonon spectrum and thermal properties from given force constants (10 atoms): 37 s on 1 vCPU (Intel Xeon).", "phonopy, phonon density of states from given force constants (10 atoms): 16 s on 1 vCPU (Intel Xeon).", "phonopy, phonon dispersion from given force constants (10 atoms): 1 s on 1 vCPU (Intel Xeon).", "Together these used 13 vCPU-hours."]}}